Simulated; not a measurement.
{"material": "amorphous Tm₂Zr₂O₇ on 4H-SiC", "family": "amorphous insulators on GaN and silicon carbide", "design": {"channel": "4H-SiC", "host": "Zr", "guest": "Tm", "share": 0.5, "nitrogen": 0}, "what": "one periodic stack of amorphous Tm₂Zr₂O₇ and 4H-SiC(0001), with two interfaces", "formula": "Tm16Zr16C120H24O68Si120", "method": "Quenched from the melt with the learned potential PET-MAD, and partly relaxed in r²SCAN (our DFT code) with the channel's inner planes held. The barriers use this stack's line-up, HSE06 edges for the channel, and dielectric-dependent PBE0 edges for the vibrating glass. The channel is two mirrored halves, whose backs are capped with hydrogen and face each other across a gap.", "check_against_measurements": {"summary": "Barriers for holes were compared with 18 photoemission values from three groups, mostly of simple oxides on GaN. A change of insulator within one group's values was 0.63 eV off, against 1.03 eV for predicting no change, but among the metal oxides alone it was hardly better than predicting no change. Barriers for electrons failed the same check (1.6 eV off, no better than no change), and oxynitrides, the interface's own dipole and the other properties are unchecked.", "properties": {"barrier for holes": {"bar": "missed, with an error in a change of 0.63 eV, where 0.5 was allowed and predicting no change gives 1.03", "least_change_taken_as_resolved": "0.65 eV"}}, "failed": {"barrier for electrons": "an error in a change of 1.63 eV, against a bar of 0.50 and 1.60 for predicting no change"}}, "known_limit": "Against 12 measured cases on GaN and SiC, ten of this method's conduction edges were within about 0.8 eV, as often high as low. MgO's was about 3 eV too low, and that of an oxide of Al and Ti 1.5 eV too high. So a change in the barrier for electrons between insulators was no better than predicting none. Where our DFT code holds a lanthanide's 4f shell in the core, it uses pslibrary's PAW files with an added f projector. That projector was set by agreement with VASP, so a repeat in VASP isn't wholly independent.", "caveats": ["The learned potential treated Tm as Lu. DFT has Tm with its 4f shell in the core, so the edges leave out any 4f levels.", "By our own rule, a cell is partly crystallised if its cations' strongest Bragg peak is over half a perfect crystal's. Glassy ones have 0.15 to 0.4 of it, and some lie between.", "The hybrid's gaps of these glasses can miss those of real films by about 2 eV either way. Silica's is 9.9 eV against a measured 8.9 (Afanas'ev and Stesmans, 2000), and MgO's barriers on GaN are 2.3 eV for holes and 0.1 for electrons, against a measured 1.2 and 2.8 (Supardan and colleagues, 2019)."], "quench_ps": 13.8, "partly_crystallised": false, "strongest_bragg_peak_of_the_cations": 0.455, "barriers_ev": {"electrons": 0.054, "holes": 2.643}, "r2scan_gap_at_one_k_point_ev": 2.429, "largest_force_left_ev_angstrom": 0.066, "structure_from_learned_potential": {"lattice_angstrom": [[9.228, 5.328, 0.0], [-9.228, 5.328, 0.0], [0.0, 0.0, 43.805]], "sites_fractional": [["Si", 0.9948, 0.5002, 0.6266], ["Si", 0.1717, 0.839, 0.6279], ["Si", 0.0042, 0.0052, 0.6259], ["Si", 0.1659, 0.3407, 0.625], ["Si", 0.333, 0.6708, 0.6265], ["Si", 0.3384, 0.1737, 0.6269], ["Si", 0.5033, 0.5052, 0.6255], ["Si", 0.6625, 0.8336, 0.6248], ["Si", 0.5032, 0.0042, 0.6257], ["Si", 0.6661, 0.3361, 0.6237], ["Si", 0.8331, 0.6745, 0.6252], ["Si", 0.832, 0.1682, 0.6266], ["C", 0.1641, 0.6682, 0.6128], ["C", 0.335, 0.0049, 0.6124], ["C", 0.1699, 0.1721, 0.612], ["C", 0.3354, 0.5049, 0.6114], ["C", 0.4987, 0.836, 0.6107], ["C", 0.5001, 0.337, 0.6109], ["C", 0.6667, 0.6705, 0.6104], ["C", 0.834, 0.0021, 0.6123], ["C", 0.669, 0.1699, 0.6108], ["C", 0.8329, 0.5051, 0.6111], ["C", 0.0049, 0.8389, 0.6119], ["C", 0.9964, 0.3354, 0.6115], ["Si", 0.1659, 0.6669, 0.5689], ["Si", 0.3331, 0.0007, 0.5687], ["Si", 0.1675, 0.1674, 0.5685], ["Si", 0.3339, 0.5011, 0.5684], ["Si", 0.4995, 0.8335, 0.5681], ["Si", 0.4994, 0.3337, 0.568], ["Si", 0.6664, 0.6671, 0.5678], ["Si", 0.8335, 0.0005, 0.5685], ["Si", 0.6673, 0.1669, 0.568], ["Si", 0.8336, 0.5011, 0.5681], ["Si", 0.0014, 0.8344, 0.5686], ["Si", 0.9989, 0.3337, 0.5683], ["C", 0.1667, 0.5, 0.5539], ["C", 0.3333, 0.8333, 0.5539], ["C", 0.1667, 1.0, 0.5539], ["C", 0.3333, 0.3333, 0.5539], ["C", 0.5, 0.6667, 0.5539], ["C", 0.5, 0.1667, 0.5539], ["C", 0.6667, 0.5, 0.5539], ["C", 0.8333, 0.8333, 0.5539], ["C", 0.6667, 1.0, 0.5539], ["C", 0.8333, 0.3333, 0.5539], ["C", 0.0, 0.6667, 0.5539], ["C", 0.0, 0.1667, 0.5539], ["Si", 0.1667, 0.5, 0.5106], ["Si", 0.3333, 0.8333, 0.5106], ["Si", 0.1667, 1.0, 0.5106], ["Si", 0.3333, 0.3333, 0.5106], ["Si", 0.5, 0.6667, 0.5106], ["Si", 0.5, 0.1667, 0.5106], ["Si", 0.6667, 0.5, 0.5106], ["Si", 0.8333, 0.8333, 0.5106], ["Si", 0.6667, 1.0, 0.5106], ["Si", 0.8333, 0.3333, 0.5106], ["Si", 0.0, 0.6667, 0.5106], ["Si", 0.0, 0.1667, 0.5106], ["C", 0.1667, 0.6667, 0.4962], ["C", 0.3333, 0.0, 0.4962], ["C", 0.1667, 0.1667, 0.4962], ["C", 0.3333, 0.5, 0.4962], ["C", 0.5, 0.8333, 0.4962], ["C", 0.5, 0.3333, 0.4962], ["C", 0.6667, 0.6667, 0.4962], ["C", 0.8333, 0.0, 0.4962], ["C", 0.6667, 0.1667, 0.4962], ["C", 0.8333, 0.5, 0.4962], ["C", 0.0, 0.8333, 0.4962], ["C", 0.0, 0.3333, 0.4962], ["Si", 0.1667, 0.6667, 0.4531], ["Si", 0.3333, 0.0, 0.4531], ["Si", 0.1667, 0.1667, 0.4531], ["Si", 0.3333, 0.5, 0.4531], ["Si", 0.5, 0.8333, 0.4531], ["Si", 0.5, 0.3333, 0.4531], ["Si", 0.6667, 0.6667, 0.4531], ["Si", 0.8333, 0.0, 0.4531], ["Si", 0.6667, 0.1667, 0.4531], ["Si", 0.8333, 0.5, 0.4531], ["Si", 0.0, 0.8333, 0.4531], ["Si", 0.0, 0.3333, 0.4531], ["C", 1.0, 0.5, 0.4389], ["C", 0.1667, 0.8333, 0.4389], ["C", 0.0, 0.0, 0.4389], ["C", 0.1667, 0.3333, 0.4389], ["C", 0.3333, 0.6667, 0.4389], ["C", 0.3333, 0.1667, 0.4389], ["C", 0.5, 0.5, 0.4389], ["C", 0.6667, 0.8333, 0.4389], ["C", 0.5, 1.0, 0.4389], ["C", 0.6667, 0.3333, 0.4389], ["C", 0.8333, 0.6667, 0.4389], ["C", 0.8333, 0.1667, 0.4389], ["Si", 1.0, 0.5, 0.3957], ["Si", 0.1667, 0.8333, 0.3957], ["Si", 0.0, 0.0, 0.3957], ["Si", 0.1667, 0.3333, 0.3957], ["Si", 0.3333, 0.6667, 0.3957], ["Si", 0.3333, 0.1667, 0.3957], ["Si", 0.5, 0.5, 0.3957], ["Si", 0.6667, 0.8333, 0.3957], ["Si", 0.5, 1.0, 0.3957], ["Si", 0.6667, 0.3333, 0.3957], ["Si", 0.8333, 0.6667, 0.3957], ["Si", 0.8333, 0.1667, 0.3957], ["C", 0.1667, 0.6667, 0.3813], ["C", 0.3333, 0.0, 0.3813], ["C", 0.1667, 0.1667, 0.3813], ["C", 0.3333, 0.5, 0.3813], ["C", 0.5, 0.8333, 0.3813], ["C", 0.5, 0.3333, 0.3813], ["C", 0.6667, 0.6667, 0.3813], ["C", 0.8333, 0.0, 0.3813], ["C", 0.6667, 0.1667, 0.3813], ["C", 0.8333, 0.5, 0.3813], ["C", 0.0, 0.8333, 0.3813], ["C", 0.0, 0.3333, 0.3813], ["H", 0.1667, 0.6667, 0.3569], ["H", 0.3333, 0.0, 0.3569], ["H", 0.1667, 0.1667, 0.3569], ["H", 0.3333, 0.5, 0.3569], ["H", 0.5, 0.8333, 0.3569], ["H", 0.5, 0.3333, 0.3569], ["H", 0.6667, 0.6667, 0.3569], ["H", 0.8333, 0.0, 0.3569], ["H", 0.6667, 0.1667, 0.3569], ["H", 0.8333, 0.5, 0.3569], ["H", 0.0, 0.8333, 0.3569], ["H", 0.0, 0.3333, 0.3569], ["Si", 0.9958, 0.494, 0.9986], ["Si", 0.1631, 0.8316, 0.0005], ["Si", 0.9981, 0.9976, 0.0007], ["Si", 0.1667, 0.3288, 0.0006], ["Si", 0.3297, 0.6614, 0.9983], ["Si", 0.3321, 0.1655, 0.001], ["Si", 0.5034, 0.5048, 0.0009], ["Si", 0.6715, 0.837, 0.9998], ["Si", 0.4978, 0.9968, 0.9994], ["Si", 0.6656, 0.3336, 0.9981], ["Si", 0.832, 0.6645, 0.002], ["Si", 0.8342, 0.1646, 0.0003], ["C", 0.1641, 0.6636, 0.0126], ["C", 0.3319, 0.9981, 0.0143], ["C", 0.1661, 0.1631, 0.0149], ["C", 0.3332, 0.4993, 0.0144], ["C", 0.4983, 0.83, 0.013], ["C", 0.4998, 0.3336, 0.0137], ["C", 0.6679, 0.6695, 0.0153], ["C", 0.8341, 0.0002, 0.0153], ["C", 0.665, 0.1658, 0.013], ["C", 0.8317, 0.496, 0.0142], ["C", 0.9995, 0.8319, 0.0154], ["C", 0.0001, 0.332, 0.0143], ["Si", 0.1661, 0.6658, 0.0568], ["Si", 0.333, 0.9997, 0.0575], ["Si", 0.1665, 0.166, 0.0577], ["Si", 0.3334, 0.5004, 0.0574], ["Si", 0.4996, 0.8325, 0.0568], ["Si", 0.5002, 0.3334, 0.0573], ["Si", 0.6668, 0.6676, 0.0579], ["Si", 0.8334, 0.9999, 0.0578], ["Si", 0.6663, 0.1667, 0.0568], ["Si", 0.833, 0.4987, 0.0573], ["Si", 0.0001, 0.8333, 0.0579], ["Si", 0.9999, 0.3333, 0.0573], ["C", 0.1667, 0.5, 0.0717], ["C", 0.3333, 0.8333, 0.0717], ["C", 0.1667, 1.0, 0.0717], ["C", 0.3333, 0.3333, 0.0717], ["C", 0.5, 0.6667, 0.0717], ["C", 0.5, 0.1667, 0.0717], ["C", 0.6667, 0.5, 0.0717], ["C", 0.8333, 0.8333, 0.0717], ["C", 0.6667, 1.0, 0.0717], ["C", 0.8333, 0.3333, 0.0717], ["C", 0.0, 0.6667, 0.0717], ["C", 0.0, 0.1667, 0.0717], ["Si", 0.1667, 0.5, 0.115], ["Si", 0.3333, 0.8333, 0.115], ["Si", 0.1667, 1.0, 0.115], ["Si", 0.3333, 0.3333, 0.115], ["Si", 0.5, 0.6667, 0.115], ["Si", 0.5, 0.1667, 0.115], ["Si", 0.6667, 0.5, 0.115], ["Si", 0.8333, 0.8333, 0.115], ["Si", 0.6667, 1.0, 0.115], ["Si", 0.8333, 0.3333, 0.115], ["Si", 0.0, 0.6667, 0.115], ["Si", 0.0, 0.1667, 0.115], ["C", 0.1667, 0.6667, 0.1294], ["C", 0.3333, 0.0, 0.1294], ["C", 0.1667, 0.1667, 0.1294], ["C", 0.3333, 0.5, 0.1294], ["C", 0.5, 0.8333, 0.1294], ["C", 0.5, 0.3333, 0.1294], ["C", 0.6667, 0.6667, 0.1294], ["C", 0.8333, 0.0, 0.1294], ["C", 0.6667, 0.1667, 0.1294], ["C", 0.8333, 0.5, 0.1294], ["C", 0.0, 0.8333, 0.1294], ["C", 0.0, 0.3333, 0.1294], ["Si", 0.1667, 0.6667, 0.1724], ["Si", 0.3333, 0.0, 0.1724], ["Si", 0.1667, 0.1667, 0.1724], ["Si", 0.3333, 0.5, 0.1724], ["Si", 0.5, 0.8333, 0.1724], ["Si", 0.5, 0.3333, 0.1724], ["Si", 0.6667, 0.6667, 0.1724], ["Si", 0.8333, 0.0, 0.1724], ["Si", 0.6667, 0.1667, 0.1724], ["Si", 0.8333, 0.5, 0.1724], ["Si", 0.0, 0.8333, 0.1724], ["Si", 0.0, 0.3333, 0.1724], ["C", 1.0, 0.5, 0.1867], ["C", 0.1667, 0.8333, 0.1867], ["C", 0.0, 0.0, 0.1867], ["C", 0.1667, 0.3333, 0.1867], ["C", 0.3333, 0.6667, 0.1867], ["C", 0.3333, 0.1667, 0.1867], ["C", 0.5, 0.5, 0.1867], ["C", 0.6667, 0.8333, 0.1867], ["C", 0.5, 1.0, 0.1867], ["C", 0.6667, 0.3333, 0.1867], ["C", 0.8333, 0.6667, 0.1867], ["C", 0.8333, 0.1667, 0.1867], ["Si", 1.0, 0.5, 0.2299], ["Si", 0.1667, 0.8333, 0.2299], ["Si", 0.0, 0.0, 0.2299], ["Si", 0.1667, 0.3333, 0.2299], ["Si", 0.3333, 0.6667, 0.2299], ["Si", 0.3333, 0.1667, 0.2299], ["Si", 0.5, 0.5, 0.2299], ["Si", 0.6667, 0.8333, 0.2299], ["Si", 0.5, 1.0, 0.2299], ["Si", 0.6667, 0.3333, 0.2299], ["Si", 0.8333, 0.6667, 0.2299], ["Si", 0.8333, 0.1667, 0.2299], ["C", 0.1667, 0.6667, 0.2443], ["C", 0.3333, 0.0, 0.2443], ["C", 0.1667, 0.1667, 0.2443], ["C", 0.3333, 0.5, 0.2443], ["C", 0.5, 0.8333, 0.2443], ["C", 0.5, 0.3333, 0.2443], ["C", 0.6667, 0.6667, 0.2443], ["C", 0.8333, 0.0, 0.2443], ["C", 0.6667, 0.1667, 0.2443], ["C", 0.8333, 0.5, 0.2443], ["C", 0.0, 0.8333, 0.2443], ["C", 0.0, 0.3333, 0.2443], ["H", 0.1667, 0.6667, 0.2687], ["H", 0.3333, 0.0, 0.2687], ["H", 0.1667, 0.1667, 0.2687], ["H", 0.3333, 0.5, 0.2687], ["H", 0.5, 0.8333, 0.2687], ["H", 0.5, 0.3333, 0.2687], ["H", 0.6667, 0.6667, 0.2687], ["H", 0.8333, 0.0, 0.2687], ["H", 0.6667, 0.1667, 0.2687], ["H", 0.8333, 0.5, 0.2687], ["H", 0.0, 0.8333, 0.2687], ["H", 0.0, 0.3333, 0.2687], ["O", 0.0057, 0.4456, 0.8996], ["O", 0.7257, 0.2874, 0.7794], ["Tm", 0.9807, 0.6788, 0.6895], ["O", 0.5851, 0.8867, 0.909], ["Zr", 0.9693, 0.8186, 0.9364], ["O", 0.7781, 0.4955, 0.7117], ["O", 0.835, 0.6654, 0.9653], ["O", 0.1504, 0.9539, 0.9078], ["O", 0.1739, 0.9752, 0.8017], ["O", 0.619, 0.4507, 0.8369], ["O", 0.6382, 0.4135, 0.8962], ["O", 0.372, 0.6764, 0.8356], ["O", 0.5997, 0.1889, 0.7155], ["O", 0.7656, 0.205, 0.9089], ["Tm", 0.1043, 0.9883, 0.7517], ["O", 0.0153, 0.1039, 0.7243], ["O", 0.3174, 0.0598, 0.7347], ["O", 0.9694, 0.489, 0.6647], ["Tm", 0.1863, 0.217, 0.689], ["O", 0.9272, 0.3057, 0.7243], ["Tm", 0.3815, 0.945, 0.6992], ["O", 0.3486, 0.1899, 0.6653], ["O", 0.9897, 0.4106, 0.826], ["Zr", 0.0004, 0.2422, 0.7575], ["O", 0.0112, 0.0171, 0.6639], ["O", 0.3218, 0.6458, 0.9602], ["Tm", 0.8276, 0.971, 0.6908], ["O", 0.2833, 0.1699, 0.8613], ["O", 0.4505, 0.9986, 0.8518], ["O", 0.837, 0.0799, 0.7794], ["Zr", 0.7898, 0.0342, 0.9261], ["Tm", 0.5286, 0.605, 0.823], ["O", 0.4356, 0.1809, 0.8093], ["O", 0.4485, 0.1569, 0.9059], ["O", 0.7091, 0.8023, 0.7246], ["O", 0.5435, 0.6345, 0.7725], ["Tm", 0.5064, 0.6873, 0.9339], ["O", 0.9856, 0.7856, 0.7301], ["O", 0.9889, 0.9846, 0.9637], ["O", 0.7127, 0.2641, 0.8498], ["Tm", 0.3644, 0.4318, 0.7593], ["Zr", 0.1903, 0.5455, 0.8117], ["O", 0.5178, 0.513, 0.6629], ["Zr", 0.9931, 0.7645, 0.8122], ["Zr", 0.7913, 0.4144, 0.8153], ["O", 0.0504, 0.1539, 0.8356], ["Tm", 0.1632, 0.4386, 0.9294], ["O", 0.18, 0.8405, 0.6662], ["O", 0.1701, 0.3179, 0.9642], ["O", 0.6618, 0.3321, 0.6609], ["O", 0.8561, 0.5903, 0.7864], ["Zr", 0.8329, 0.4145, 0.9256], ["O", 0.0146, 0.1826, 0.9017], ["Tm", 0.6013, 0.8583, 0.7611], ["O", 0.6546, 0.8275, 0.6624], ["O", 0.9051, 0.6057, 0.8446], ["O", 0.8347, 0.1559, 0.9634], ["Zr", 0.5351, 0.1945, 0.7589], ["O", 0.1561, 0.3471, 0.6615], ["O", 0.5107, 0.0099, 0.6621], ["O", 0.8961, 0.8537, 0.7853], ["O", 0.1584, 0.8418, 0.9623], ["O", 0.4788, 0.9886, 0.962], ["O", 0.3214, 0.4195, 0.8133], ["O", 0.7887, 0.0295, 0.8585], ["O", 0.5345, 0.38, 0.7499], ["Tm", 0.4813, 0.6679, 0.6926], ["O", 0.3699, 0.4777, 0.9124], ["O", 0.3371, 0.6787, 0.6634], ["O", 0.8879, 0.6294, 0.9095], ["O", 0.8742, 0.8965, 0.9074], ["O", 0.8369, 0.6927, 0.6619], ["Zr", 0.0559, 0.0424, 0.8795], ["O", 0.164, 0.4562, 0.7699], ["Zr", 0.355, 0.9497, 0.8111], ["Zr", 0.3351, 0.0069, 0.936], ["O", 0.5195, 0.5222, 0.9638], ["O", 0.3557, 0.4177, 0.7118], ["O", 0.3377, 0.1638, 0.9622], ["O", 0.1759, 0.733, 0.8069], ["Zr", 0.2466, 0.203, 0.8172], ["O", 0.6268, 0.6902, 0.8674], ["O", 0.6656, 0.3445, 0.9603], ["O", 0.1776, 0.2091, 0.772], ["O", 0.9872, 0.4786, 0.9607], ["Zr", 0.8031, 0.3206, 0.6929], ["O", 0.8252, 0.1642, 0.6651], ["O", 0.6378, 0.8439, 0.8136], ["O", 0.6801, 0.8485, 0.9623], ["Tm", 0.467, 0.357, 0.931], ["Zr", 0.7579, 0.6087, 0.8734], ["Tm", 0.5634, 0.8711, 0.861], ["O", 0.9422, 0.8706, 0.8467], ["Tm", 0.7682, 0.6484, 0.748], ["O", 0.4549, 0.8177, 0.7231], ["Zr", 0.5156, 0.2282, 0.862], ["Tm", 0.9076, 0.2631, 0.8683], ["O", 0.4876, 0.9816, 0.7777], ["Zr", 0.851, 0.9756, 0.818], ["Tm", 0.5366, 0.3691, 0.6955]]}, "structure_after_r2scan": {"lattice_angstrom": [[9.228, 5.328, 0.0], [-9.228, 5.328, 0.0], [0.0, 0.0, 43.805]], "sites_fractional": [["Si", 0.995, 0.4977, 0.6263], ["Si", 0.171, 0.8367, 0.6274], ["Si", 0.0037, 0.0034, 0.6255], ["Si", 0.1661, 0.3399, 0.6248], ["Si", 0.3337, 0.6701, 0.6265], ["Si", 0.338, 0.1715, 0.6265], ["Si", 0.5041, 0.503, 0.6252], ["Si", 0.6625, 0.8317, 0.6246], ["Si", 0.5031, 0.0027, 0.6254], ["Si", 0.6665, 0.3341, 0.6234], ["Si", 0.8328, 0.6728, 0.6249], ["Si", 0.8318, 0.1659, 0.6259], ["C", 0.1644, 0.6664, 0.6129], ["C", 0.3346, 0.003, 0.6123], ["C", 0.1697, 0.171, 0.612], ["C", 0.3359, 0.5041, 0.6116], ["C", 0.499, 0.8349, 0.6107], ["C", 0.5005, 0.3351, 0.6108], ["C", 0.6667, 0.669, 0.6102], ["C", 0.8336, 0.0001, 0.6121], ["C", 0.6687, 0.1682, 0.6106], ["C", 0.833, 0.5037, 0.6112], ["C", 0.0046, 0.8374, 0.6118], ["C", 0.9967, 0.3337, 0.6113], ["Si", 0.166, 0.6664, 0.5689], ["Si", 0.3331, 0.0003, 0.5687], ["Si", 0.1676, 0.1672, 0.5685], ["Si", 0.3342, 0.5011, 0.5684], ["Si", 0.4995, 0.8332, 0.5681], ["Si", 0.4995, 0.3334, 0.5679], ["Si", 0.6664, 0.6668, 0.5677], ["Si", 0.8332, 0.9999, 0.5684], ["Si", 0.6672, 0.1666, 0.5679], ["Si", 0.8335, 0.5008, 0.5681], ["Si", 0.0014, 0.8342, 0.5685], ["Si", 0.9988, 0.3333, 0.5682], ["C", 0.1667, 0.5, 0.5539], ["C", 0.3333, 0.8333, 0.5539], ["C", 0.1667, 1.0, 0.5539], ["C", 0.3333, 0.3333, 0.5539], ["C", 0.5, 0.6667, 0.5539], ["C", 0.5, 0.1667, 0.5539], ["C", 0.6667, 0.5, 0.5539], ["C", 0.8333, 0.8333, 0.5539], ["C", 0.6667, 1.0, 0.5539], ["C", 0.8333, 0.3333, 0.5539], ["C", 0.0, 0.6667, 0.5539], ["C", 0.0, 0.1667, 0.5539], ["Si", 0.1667, 0.5, 0.5106], ["Si", 0.3333, 0.8333, 0.5106], ["Si", 0.1667, 1.0, 0.5106], ["Si", 0.3333, 0.3333, 0.5106], ["Si", 0.5, 0.6667, 0.5106], ["Si", 0.5, 0.1667, 0.5106], ["Si", 0.6667, 0.5, 0.5106], ["Si", 0.8333, 0.8333, 0.5106], ["Si", 0.6667, 1.0, 0.5106], ["Si", 0.8333, 0.3333, 0.5106], ["Si", 0.0, 0.6667, 0.5106], ["Si", 0.0, 0.1667, 0.5106], ["C", 0.1667, 0.6667, 0.4962], ["C", 0.3333, 0.0, 0.4962], ["C", 0.1667, 0.1667, 0.4962], ["C", 0.3333, 0.5, 0.4962], ["C", 0.5, 0.8333, 0.4962], ["C", 0.5, 0.3333, 0.4962], ["C", 0.6667, 0.6667, 0.4962], ["C", 0.8333, 0.0, 0.4962], ["C", 0.6667, 0.1667, 0.4962], ["C", 0.8333, 0.5, 0.4962], ["C", 0.0, 0.8333, 0.4962], ["C", 0.0, 0.3333, 0.4962], ["Si", 0.1667, 0.6667, 0.4531], ["Si", 0.3333, 0.0, 0.4531], ["Si", 0.1667, 0.1667, 0.4531], ["Si", 0.3333, 0.5, 0.4531], ["Si", 0.5, 0.8333, 0.4531], ["Si", 0.5, 0.3333, 0.4531], ["Si", 0.6667, 0.6667, 0.4531], ["Si", 0.8333, 0.0, 0.4531], ["Si", 0.6667, 0.1667, 0.4531], ["Si", 0.8333, 0.5, 0.4531], ["Si", 0.0, 0.8333, 0.4531], ["Si", 0.0, 0.3333, 0.4531], ["C", 1.0, 0.5, 0.4389], ["C", 0.1667, 0.8333, 0.4389], ["C", 0.0, 0.0, 0.4389], ["C", 0.1667, 0.3333, 0.4389], ["C", 0.3333, 0.6667, 0.4389], ["C", 0.3333, 0.1667, 0.4389], ["C", 0.5, 0.5, 0.4389], ["C", 0.6667, 0.8333, 0.4389], ["C", 0.5, 1.0, 0.4389], ["C", 0.6667, 0.3333, 0.4389], ["C", 0.8333, 0.6667, 0.4389], ["C", 0.8333, 0.1667, 0.4389], ["Si", 1.0, 0.5, 0.3957], ["Si", 0.1667, 0.8333, 0.3957], ["Si", 0.0, 0.0, 0.3957], ["Si", 0.1667, 0.3333, 0.3957], ["Si", 0.3333, 0.6667, 0.3957], ["Si", 0.3333, 0.1667, 0.3957], ["Si", 0.5, 0.5, 0.3957], ["Si", 0.6667, 0.8333, 0.3957], ["Si", 0.5, 1.0, 0.3957], ["Si", 0.6667, 0.3333, 0.3957], ["Si", 0.8333, 0.6667, 0.3957], ["Si", 0.8333, 0.1667, 0.3957], ["C", 0.1667, 0.6667, 0.3813], ["C", 0.3333, 0.0, 0.3813], ["C", 0.1667, 0.1667, 0.3813], ["C", 0.3333, 0.5, 0.3813], ["C", 0.5, 0.8333, 0.3813], ["C", 0.5, 0.3333, 0.3813], ["C", 0.6667, 0.6667, 0.3813], ["C", 0.8333, 0.0, 0.3813], ["C", 0.6667, 0.1667, 0.3813], ["C", 0.8333, 0.5, 0.3813], ["C", 0.0, 0.8333, 0.3813], ["C", 0.0, 0.3333, 0.3813], ["H", 0.1667, 0.6667, 0.3569], ["H", 0.3333, 0.0, 0.3569], ["H", 0.1667, 0.1667, 0.3569], ["H", 0.3333, 0.5, 0.3569], ["H", 0.5, 0.8333, 0.3569], ["H", 0.5, 0.3333, 0.3569], ["H", 0.6667, 0.6667, 0.3569], ["H", 0.8333, 0.0, 0.3569], ["H", 0.6667, 0.1667, 0.3569], ["H", 0.8333, 0.5, 0.3569], ["H", 0.0, 0.8333, 0.3569], ["H", 0.0, 0.3333, 0.3569], ["Si", 0.9959, 0.4929, 0.9988], ["Si", 0.1628, 0.8301, 0.0007], ["Si", 0.9966, 0.9962, 0.0002], ["Si", 0.1662, 0.327, 0.0005], ["Si", 0.33, 0.6603, 0.9983], ["Si", 0.3317, 0.164, 0.0009], ["Si", 0.5032, 0.503, 0.0011], ["Si", 0.6708, 0.8356, 0.0003], ["Si", 0.4976, 0.9951, 0.9996], ["Si", 0.6655, 0.3322, 0.9983], ["Si", 0.8311, 0.663, 0.002], ["Si", 0.8338, 0.1635, 0.0004], ["C", 0.1643, 0.6625, 0.0126], ["C", 0.3318, 0.997, 0.0143], ["C", 0.1653, 0.1612, 0.0146], ["C", 0.3328, 0.4977, 0.0142], ["C", 0.4981, 0.8288, 0.0131], ["C", 0.4995, 0.3321, 0.0136], ["C", 0.6674, 0.668, 0.0154], ["C", 0.8338, 0.9994, 0.0153], ["C", 0.6649, 0.1646, 0.013], ["C", 0.8318, 0.4953, 0.0141], ["C", 0.9988, 0.831, 0.0152], ["C", 1.0, 0.3309, 0.0143], ["Si", 0.1661, 0.6655, 0.0568], ["Si", 0.3329, 0.9995, 0.0575], ["Si", 0.1662, 0.1654, 0.0576], ["Si", 0.3332, 0.5, 0.0573], ["Si", 0.4994, 0.8321, 0.0569], ["Si", 0.5001, 0.3331, 0.0572], ["Si", 0.6667, 0.6673, 0.0579], ["Si", 0.8335, 0.9998, 0.0578], ["Si", 0.6663, 0.1665, 0.0568], ["Si", 0.833, 0.4985, 0.0573], ["Si", 0.9999, 0.8333, 0.0578], ["Si", 0.9999, 0.333, 0.0573], ["C", 0.1667, 0.5, 0.0717], ["C", 0.3333, 0.8333, 0.0717], ["C", 0.1667, 1.0, 0.0717], ["C", 0.3333, 0.3333, 0.0717], ["C", 0.5, 0.6667, 0.0717], ["C", 0.5, 0.1667, 0.0717], ["C", 0.6667, 0.5, 0.0717], ["C", 0.8333, 0.8333, 0.0717], ["C", 0.6667, 1.0, 0.0717], ["C", 0.8333, 0.3333, 0.0717], ["C", 0.0, 0.6667, 0.0717], ["C", 0.0, 0.1667, 0.0717], ["Si", 0.1667, 0.5, 0.115], ["Si", 0.3333, 0.8333, 0.115], ["Si", 0.1667, 1.0, 0.115], ["Si", 0.3333, 0.3333, 0.115], ["Si", 0.5, 0.6667, 0.115], ["Si", 0.5, 0.1667, 0.115], ["Si", 0.6667, 0.5, 0.115], ["Si", 0.8333, 0.8333, 0.115], ["Si", 0.6667, 1.0, 0.115], ["Si", 0.8333, 0.3333, 0.115], ["Si", 0.0, 0.6667, 0.115], ["Si", 0.0, 0.1667, 0.115], ["C", 0.1667, 0.6667, 0.1294], ["C", 0.3333, 0.0, 0.1294], ["C", 0.1667, 0.1667, 0.1294], ["C", 0.3333, 0.5, 0.1294], ["C", 0.5, 0.8333, 0.1294], ["C", 0.5, 0.3333, 0.1294], ["C", 0.6667, 0.6667, 0.1294], ["C", 0.8333, 0.0, 0.1294], ["C", 0.6667, 0.1667, 0.1294], ["C", 0.8333, 0.5, 0.1294], ["C", 0.0, 0.8333, 0.1294], ["C", 0.0, 0.3333, 0.1294], ["Si", 0.1667, 0.6667, 0.1724], ["Si", 0.3333, 0.0, 0.1724], ["Si", 0.1667, 0.1667, 0.1724], ["Si", 0.3333, 0.5, 0.1724], ["Si", 0.5, 0.8333, 0.1724], ["Si", 0.5, 0.3333, 0.1724], ["Si", 0.6667, 0.6667, 0.1724], ["Si", 0.8333, 0.0, 0.1724], ["Si", 0.6667, 0.1667, 0.1724], ["Si", 0.8333, 0.5, 0.1724], ["Si", 0.0, 0.8333, 0.1724], ["Si", 0.0, 0.3333, 0.1724], ["C", 1.0, 0.5, 0.1867], ["C", 0.1667, 0.8333, 0.1867], ["C", 0.0, 0.0, 0.1867], ["C", 0.1667, 0.3333, 0.1867], ["C", 0.3333, 0.6667, 0.1867], ["C", 0.3333, 0.1667, 0.1867], ["C", 0.5, 0.5, 0.1867], ["C", 0.6667, 0.8333, 0.1867], ["C", 0.5, 1.0, 0.1867], ["C", 0.6667, 0.3333, 0.1867], ["C", 0.8333, 0.6667, 0.1867], ["C", 0.8333, 0.1667, 0.1867], ["Si", 1.0, 0.5, 0.2299], ["Si", 0.1667, 0.8333, 0.2299], ["Si", 0.0, 0.0, 0.2299], ["Si", 0.1667, 0.3333, 0.2299], ["Si", 0.3333, 0.6667, 0.2299], ["Si", 0.3333, 0.1667, 0.2299], ["Si", 0.5, 0.5, 0.2299], ["Si", 0.6667, 0.8333, 0.2299], ["Si", 0.5, 1.0, 0.2299], ["Si", 0.6667, 0.3333, 0.2299], ["Si", 0.8333, 0.6667, 0.2299], ["Si", 0.8333, 0.1667, 0.2299], ["C", 0.1667, 0.6667, 0.2443], ["C", 0.3333, 0.0, 0.2443], ["C", 0.1667, 0.1667, 0.2443], ["C", 0.3333, 0.5, 0.2443], ["C", 0.5, 0.8333, 0.2443], ["C", 0.5, 0.3333, 0.2443], ["C", 0.6667, 0.6667, 0.2443], ["C", 0.8333, 0.0, 0.2443], ["C", 0.6667, 0.1667, 0.2443], ["C", 0.8333, 0.5, 0.2443], ["C", 0.0, 0.8333, 0.2443], ["C", 0.0, 0.3333, 0.2443], ["H", 0.1667, 0.6667, 0.2687], ["H", 0.3333, 0.0, 0.2687], ["H", 0.1667, 0.1667, 0.2687], ["H", 0.3333, 0.5, 0.2687], ["H", 0.5, 0.8333, 0.2687], ["H", 0.5, 0.3333, 0.2687], ["H", 0.6667, 0.6667, 0.2687], ["H", 0.8333, 0.0, 0.2687], ["H", 0.6667, 0.1667, 0.2687], ["H", 0.8333, 0.5, 0.2687], ["H", 0.0, 0.8333, 0.2687], ["H", 0.0, 0.3333, 0.2687], ["O", 0.0049, 0.4379, 0.8995], ["O", 0.7263, 0.2749, 0.7794], ["Tm", 0.9787, 0.6707, 0.6887], ["O", 0.5939, 0.8834, 0.9086], ["Zr", 0.9691, 0.8127, 0.9368], ["O", 0.778, 0.4873, 0.7114], ["O", 0.8322, 0.6625, 0.9652], ["O", 0.1502, 0.9463, 0.9078], ["O", 0.1743, 0.9627, 0.8016], ["O", 0.6203, 0.439, 0.8372], ["O", 0.6425, 0.4053, 0.8966], ["O", 0.3748, 0.6663, 0.8346], ["O", 0.603, 0.1786, 0.7151], ["O", 0.7669, 0.1964, 0.9088], ["Tm", 0.1058, 0.9764, 0.7519], ["O", 0.0185, 0.0947, 0.7241], ["O", 0.3187, 0.0431, 0.7348], ["O", 0.9694, 0.4837, 0.6644], ["Tm", 0.1849, 0.2138, 0.6882], ["O", 0.925, 0.2886, 0.7234], ["Tm", 0.3778, 0.9285, 0.6982], ["O", 0.3478, 0.1869, 0.665], ["O", 0.9899, 0.3977, 0.8253], ["Zr", 0.0007, 0.2312, 0.7571], ["O", 0.0104, 0.0159, 0.6635], ["O", 0.3245, 0.6447, 0.96], ["Tm", 0.8274, 0.9688, 0.6904], ["O", 0.2859, 0.1581, 0.861], ["O", 0.4517, 0.9872, 0.8518], ["O", 0.8362, 0.0646, 0.778], ["Zr", 0.796, 0.0294, 0.9274], ["Tm", 0.5311, 0.5917, 0.8231], ["O", 0.4359, 0.167, 0.8086], ["O", 0.4485, 0.1504, 0.9064], ["O", 0.7117, 0.7952, 0.724], ["O", 0.5493, 0.6217, 0.7721], ["Tm", 0.5115, 0.6841, 0.9341], ["O", 0.9875, 0.7728, 0.7305], ["O", 0.9839, 0.9818, 0.9629], ["O", 0.7129, 0.2517, 0.8497], ["Tm", 0.3659, 0.4194, 0.7591], ["Zr", 0.1909, 0.535, 0.8112], ["O", 0.5189, 0.5072, 0.6626], ["Zr", 0.9926, 0.7507, 0.8121], ["Zr", 0.7897, 0.4016, 0.8155], ["O", 0.0533, 0.1407, 0.8354], ["Tm", 0.1656, 0.4413, 0.9304], ["O", 0.1777, 0.8355, 0.6658], ["O", 0.1691, 0.3147, 0.9641], ["O", 0.6626, 0.3268, 0.6607], ["O", 0.8527, 0.5776, 0.7866], ["Zr", 0.8312, 0.404, 0.926], ["O", 0.0124, 0.1697, 0.9014], ["Tm", 0.6047, 0.8469, 0.7614], ["O", 0.6547, 0.8242, 0.6622], ["O", 0.9066, 0.5929, 0.8447], ["O", 0.8355, 0.1568, 0.9634], ["Zr", 0.5362, 0.1795, 0.7582], ["O", 0.1569, 0.3468, 0.6614], ["O", 0.51, 0.0073, 0.6619], ["O", 0.8991, 0.8423, 0.7845], ["O", 0.1575, 0.8384, 0.9625], ["O", 0.4789, 0.9851, 0.9622], ["O", 0.3239, 0.4075, 0.8128], ["O", 0.7908, 0.0221, 0.8567], ["O", 0.5311, 0.3627, 0.7489], ["Tm", 0.4837, 0.6605, 0.692], ["O", 0.3703, 0.4746, 0.9127], ["O", 0.3406, 0.6808, 0.6637], ["O", 0.8901, 0.6225, 0.9099], ["O", 0.8723, 0.8846, 0.9068], ["O", 0.8368, 0.6903, 0.6618], ["Zr", 0.0547, 0.0306, 0.8793], ["O", 0.1653, 0.4467, 0.7694], ["Zr", 0.3562, 0.9384, 0.8112], ["Zr", 0.3346, 0.0011, 0.9365], ["O", 0.5197, 0.5187, 0.9639], ["O", 0.3585, 0.4133, 0.7116], ["O", 0.3383, 0.1607, 0.9622], ["O", 0.1752, 0.7206, 0.8065], ["Zr", 0.2501, 0.1917, 0.8171], ["O", 0.6267, 0.6787, 0.8676], ["O", 0.6649, 0.3413, 0.9603], ["O", 0.1783, 0.1978, 0.7719], ["O", 0.9886, 0.4766, 0.9607], ["Zr", 0.8036, 0.3127, 0.6923], ["O", 0.825, 0.1596, 0.6644], ["O", 0.6425, 0.83, 0.8133], ["O", 0.6803, 0.8463, 0.9627], ["Tm", 0.469, 0.3524, 0.9314], ["Zr", 0.763, 0.6023, 0.8737], ["Tm", 0.5681, 0.8618, 0.8607], ["O", 0.9394, 0.8556, 0.8464], ["Tm", 0.769, 0.6384, 0.7479], ["O", 0.4576, 0.8081, 0.7233], ["Zr", 0.5172, 0.2165, 0.8629], ["Tm", 0.909, 0.254, 0.8681], ["O", 0.4894, 0.9678, 0.7781], ["Zr", 0.855, 0.9657, 0.8172], ["Tm", 0.5351, 0.3586, 0.6949]]}, "definitions": "The barrier for holes is the channel's valence edge less the insulator's, and that for electrons is the insulator's conduction edge less the channel's. By our own rule, the glass's valence edge passes over one filled level for every 20 anions, which in oxides usually puts it 0.2 to 0.7 eV under the highest, and with nitrogen can put it further. Its conduction edge passes over up to as many empty levels that are spread over fewer than ten atoms.", "run_times": ["r²SCAN and HSE06 on the channel's crystal in our DFT code (8 atoms): 8 s on 16 vCPUs (Intel Xeon).", "melt, quench and vibrations of the glass with PET-MAD, 6 runs (99 atoms): 1,670 to 2,918 s each on 4 vCPUs (AMD EPYC).", "r²SCAN relaxation of the glass in our DFT code, 6 runs (99 atoms): 183 to 758 s each on 16 vCPUs (Intel Xeon).", "levels of the glass in our DFT code, once with HSE06 and twice with dielectric-dependent PBE0, 6 runs (99 atoms): 247 to 426 s each on 16 vCPUs (Intel Xeon).", "melt and quench of the insulator on the channel with PET-MAD, 10 runs (268 atoms): 1,160 to 2,549 s each on 16 vCPUs (AMD EPYC).", "r²SCAN relaxation of the stack in our DFT code, 10 runs (364 atoms): 274 to 858 s each on 16 vCPUs (Intel Xeon)."]}